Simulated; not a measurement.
{"formula": "Bi2CuSbO6", "space_group": "P2_1/c", "property": "point defect", "of": {"defect": "Si on Sb's site"}, "method": {"name": "HSE06 supercell at one k-point, with the atoms held where r²SCAN left them after a search in PBEsol, and corrected for its size", "program": "VASP 6.6.1, with our DFT code for the band gap and the permittivities, and pydefect 0.10.1 for the correction", "known_error": "Only two deep acceptors' levels were checked, which were 0.06 and 0.13 eV deeper than measured; it binds localised holes less deeply than our study in r²SCAN, by up to 2 eV in the widest gaps."}, "notes": ["Charges from +1 to −1 were calculated, in a supercell of 80 atoms whose images lie 11.1 Å apart. There, at one mean-value k-point, away from Γ, VASP relaxed nine defect structures with PBEsol, and then, with r²SCAN, the best at each charge that the defect held. A relaxation stops, often at its first step in the second functional, once it is predicted to gain under 4 meV more in the first or 8 meV in the second, and that gain is counted. One that runs out of steps may have up to 50 meV left. The size correction (after Kumagai and Oba) uses a static permittivity of 26 to 196 by axis.", "Only the nearest neighbours are listed, so longer bonds may be left out.", "In such a compound of Bi, HSE06's gap may be too wide as well as too narrow, and the levels' depths err with it.", "The remaining notes are on the crystal's structure and ground state.", "r²SCAN binds monovalent Cu in oxides too weakly against divalent Cu and the metal, by about 0.1 eV for each Cu atom in our test against measurement. So it makes Cu₂O unstable against CuO and Cu, though the real one is stable.", "r²SCAN puts Cu's and Ag's filled d levels too high, so such a compound's gap is typically 0.8 to 1.5 eV too narrow, and can close.", "With spin–orbit coupling a gap in r²SCAN is usually too narrow, so it needn't be nearer the real one than the gap without."], "caution": "Some of these results are doubtful; see the notes after them.", "structure": {"cell": {"a": 5.828, "b": 6.482, "c": 9.003, "beta": 126.53}, "sites": [["Bi", "4e", 0.257, 0.0576, 0.756], ["Cu", "2a", 0, 0, 0], ["Sb", "2d", 0.5, 0, 0.5], ["O", "4e", 0.1549, 0.1194, 0.4582], ["O", "4e", 0.3316, 0.7179, 0.4405], ["O", "4e", 0.362, 0.0478, 0.2347]], "relaxed_in": "r²SCAN", "starting_structure": "a calculated one from the Alexandria database"}, "values": {"host_band_gap_eV": 2.88, "stable_charges": [0, -1], "further_charges_may_be_stable": true, "transition_levels": [{"charges": "0/-1", "above_valence_band_eV": 0.55, "below_conduction_band_eV": 2.32}]}, "ground_state": {"method": "r²SCAN", "program": "our DFT code", "energy_above_hull_meV_per_atom": 99, "magnetic_order": "none"}, "notes_on_the_results": {"notes": ["VASP then ran HSE06 on two of the defect's structures and on the perfect cell, with the atoms held. Those are the states that were stable in r²SCAN or might become so, and the hybrid hasn't tested any other charge. The valence-band top is the perfect cell's highest level, moved by r²SCAN's step from its k-point to the true top, and the gap of 2.9 eV is HSE06's by our DFT code. These values leave out spin–orbit coupling, which narrows the ground state's gap by 0.37 eV.", "As the Fermi level rises through the gap, the defect's charge goes from 0 to −1. (0/−1) lies 0.55 eV above the valence-band top and 2.32 eV below the conduction-band bottom. No positive state was found to be stable in the gap (but no starting structure put a second hole into the first one's distortion).", "Counting from the valence-band top, the study from r²SCAN's energies, in the same gap, has (0/−1) at 0.68 eV. That study's energy at a charge of 0 isn't plain r²SCAN's, whose self-interaction tends to spread a carrier. The trapped hole's energy is taken from its orbital, as calculated in the same structure without that carrier.", "At a charge of −1, it has 6 O at 1.76 to 1.88 Å, where Sb had 6 O at 1.97 to 2.04 Å. At a charge of 0, with one unpaired electron and 75% of the atoms' spin on one Cu, it has 6 O at 1.76 to 1.88 Å, where Sb had 6 O at 1.97 to 2.04 Å.", "At a charge of 0, HSE06 leaves a force of 1.1 eV/Å, net of any in the perfect cell, on an atom, so that state might gain up to some tenths of an eV by relaxing. With self-interaction taken out, the study in r²SCAN traps a hole 0.68 eV from the valence-band top, at a charge of 0. Methods can differ by half an eV or more on such a carrier, even on one structure."]}, "run_times": {"this_property": ["Our DFT code, r²SCAN single point (20 atoms, 36 k-points): 15 s on 4 vCPUs (AMD EPYC).", "Our DFT code, HSE06 single point with band energies (20 atoms, 36 k-points, bands at 4 k-points): 81 s on 16 vCPUs (AMD EPYC).", "Our DFT code, r²SCAN single point with band energies (20 atoms, 80 k-points, bands at 4 k-points): 35 s on 4 vCPUs (Intel Xeon).", "Our DFT code, r²SCAN DFPT Γ-point phonons, permittivity and Born charges with their ground state (20 atoms, 54 k-points, further k-points of its own for the field's response): 2.1 min on 16 vCPUs (Intel Xeon).", "Our DFT code, r²SCAN DFPT Γ-point phonons with their ground state (20 atoms, 224 k-points): 2.3 min on 16 vCPUs (AMD EPYC).", "pydefect, finite-size charge corrections, 17 runs: 2 to 5 s each on 4 vCPUs, summing to 48 s.", "Its runs, timed or not, include those on the perfect crystal, and the semilocal search for the defect's structures."]}}